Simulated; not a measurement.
{"material": "amorphous SiO₂/largely crystalline HfO₂ with an oxide layer of Tm, at 3.6×10¹⁴ cations/cm²", "family": "thinner and thicker dipole layers between amorphous silica and largely crystalline hafnia", "design": {"dopant": "Tm", "codopant": null, "share": 50, "cations": 4}, "added_cations_1e14_per_cm2": {"Tm": 3.63}, "method": "Learned potentials made this structure. NEP89 quenched the two films, and PET-MAD relaxed them, and then, with every mass set to 25 u, melted the middle of the stack at 5000 K, held it at 3200 K for 4.5 ps, cooled it to 1400 K in 9 ps and then to 100 K, and relaxed it. r²SCAN in our DFT code at 500 eV (PAW, Γ point, dipole correction) then relaxed it for up to 12 steps, towards 0.12 eV/Å. Atoms tagged 0 stayed where the potentials put them, and those tagged 2 moved as one body. The undoped stacks' and crystalline oxides' values were calculated beforehand in our DFT code, with the same PAW files. A threshold shift is the vacuum step of a blank, which is the same stack with a layer of HfO₂, less this stack's. The learned potential is poor for open 4f shells, so it melted Lu in place of Tm, and only the DFT relaxation tells the two apart. There Tm is trivalent, with its 4f electrons held in the core, so their levels are left out of the gap. The blank's layer has as many cations as this one. What HSE06 adds to the blank is taken from a blank with eight. No cell was tested for whether bonds still join the silica to the hafnia.", "check_against_measurements": "At this dose the method failed its check. With La, Al and Y, mean shifts from the blank were 0.165 V off, where predicting no shift gives 0.166, though the three came out in the measured order. From the stack with no layer, which wasn't the check's zero, they were 0.05 V off. The measured values were interpolated or scaled from other doses, and the other elements and quantities are unchecked at this one. No measured shift was compared for Tm.", "limits": "There is no silicon channel, gate metal or fixed charge, and the layer was put at the interface by hand. The potentials have no explicit long-range electrostatics. PET-MAD's energies favour large dipoles more than r²SCAN's do, so it probably exaggerates differences between layers. The slab's free faces can set its gap. The melt's height is fixed by an assumed volume for each oxide, which the added thickness mostly repeats.", "note": "This is one small glass. Its step scatters from glass to glass by 0.6 to 1.2 V, depending on the layer, so only the mean of many is a prediction. A state's shares are as our DFT code divides it among the atoms, and another division would give other shares.", "caution": "Some of these results are doubtful; see the notes after them.", "zero_of_the_shifts": "The blank only adds HfO₂ to HfO₂, which should shift nothing, yet its vacuum step lies 0.21 ± 0.05 V from that of the stack with no layer, for an unknown cause. So the zero of these shifts is unsure by about that much, and those from the blank were mostly more negative than the measured ones. This layer's mean shift is negative from the blank and positive from the stack with no layer, so the calculation doesn't show which way it moves a threshold.", "threshold_shift_of_all_cells_V": {"mean": -0.012, "standard_error": 0.068, "cells": 128, "mean_from_the_stack_with_no_layer": 0.201}, "r2SCAN": {"vacuum_step_hafnia_less_silica_eV": -2.439, "slab_gap_eV": 3.721, "highest_filled_state_shares": {"O": 0.95, "Si": 0.03, "Hf": 0.0, "Tm": 0.02}, "lowest_empty_state_shares": {"O": 0.4, "Si": 0.0, "Hf": 0.6, "Tm": 0.0}, "threshold_shift_V": 0.483, "largest_force_left_eV_per_angstrom": 0.056, "dopants": {"Tm": {"effective_coordination_number": 4.43, "oxygen_bond_angstrom": 2.179, "share_of_its_oxygens_on_Si": 0.76, "share_of_its_oxygens_on_Hf": 0.53}}, "Si_O_Si_bridges": 37, "oxygens_on_one_Si": 22, "O_O_bonds": 0}, "structure_from_the_learned_potentials": {"cell_angstrom": [10.5, 10.5, 28.0], "elements": "O O O O O Si O Si O O O O Si O Si O Si O Si O O O O Si O Si Si Si O Si O O O Si O Si Si O Si Si O O Si O O Si O Si O O O O O O O Si Si O O O O Si O O O O O O Si O O Si O O O O Hf O Hf Hf Hf Hf O O O O O O O Hf O O O O O O Hf O Hf Hf O O O O O O Hf O O O O Hf O Hf O O O Hf O Hf O O O O Hf O O O O O Hf Hf Hf O O Hf Hf O O Hf O Hf Hf Hf Tm Tm Tm O O O O Tm O O", "tags": "1110100010101001100111111110100100011111110100100011001110100000010000101121112222212122212111212212111121221121212122222211221222121111121121121111111111", "positions_angstrom": [[5.224, 0.646, 10.895], [2.618, 7.43, 9.837], [5.092, 6.953, 10.762], [7.817, 4.798, 8.152], [9.523, 6.6, 13.452], [1.522, 1.25, 6.401], [5.402, 3.393, 7.895], [4.64, 0.647, 6.532], [9.148, 1.315, 14.851], [2.52, 8.545, 5.581], [3.861, 4.864, 9.872], [1.077, 5.396, 6.882], [4.91, 10.385, 9.544], [9.558, 6.74, 8.113], [8.636, 4.002, 6.996], [9.7, 0.984, 9.76], [4.892, 7.48, 14.58], [3.071, 0.876, 6.287], [10.462, 2.067, 8.755], [4.627, 8.521, 13.452], [6.44, 7.344, 15.134], [7.532, 6.856, 9.738], [4.141, 0.398, 16.736], [9.119, 6.974, 17.762], [1.152, 8.189, 16.564], [3.067, 5.595, 13.544], [7.9, 0.93, 13.856], [1.106, 8.886, 6.299], [2.939, 5.995, 11.999], [4.436, 5.568, 5.9], [0.708, 10.421, 5.838], [9.009, 2.831, 11.338], [4.964, 9.688, 5.899], [10.241, 6.297, 6.694], [1.336, 2.779, 5.796], [9.457, 4.963, 13.418], [3.618, 6.351, 10.562], [0.315, 1.019, 12.346], [3.681, 1.377, 15.386], [9.528, 1.279, 11.41], [2.102, 1.793, 15.362], [9.506, 5.186, 10.206], [2.011, 4.146, 6.428], [5.916, 9.068, 9.486], [1.316, 8.785, 7.925], [4.153, 4.334, 8.38], [0.622, 3.126, 9.876], [5.995, 3.208, 6.371], [0.04, 7.7, 5.916], [4.352, 5.691, 7.521], [6.994, 8.4, 11.834], [10.08, 9.023, 14.199], [7.597, 3.036, 6.265], [9.241, 5.176, 6.026], [3.267, 10.015, 9.639], [10.141, 3.902, 10.905], [6.422, 7.83, 10.427], [9.753, 3.099, 7.737], [7.596, 7.516, 17.76], [5.626, 4.54, 5.506], [3.855, 8.33, 7.82], [4.02, 8.399, 6.19], [4.667, 7.1, 5.454], [5.421, 1.825, 5.767], [1.115, 1.322, 7.946], [8.317, 0.584, 12.279], [2.792, 3.655, 7.781], [5.012, 0.698, 8.117], [2.661, 8.774, 8.842], [3.067, 4.83, 5.386], [3.931, 0.655, 14.02], [8.626, 5.834, 9.082], [7.171, 10.019, 14.217], [9.176, 3.075, 18.686], [2.291, 2.079, 22.612], [2.341, 5.687, 18.983], [5.794, 6.734, 17.161], [5.531, 8.464, 18.323], [7.54, 8.477, 22.186], [2.289, 5.89, 21.09], [0.54, 8.478, 22.188], [0.54, 3.226, 22.188], [7.54, 7.004, 20.798], [9.267, 0.314, 18.906], [0.539, 9.728, 20.603], [7.909, 4.589, 13.483], [0.541, 1.755, 20.798], [5.791, 7.332, 22.612], [0.541, 4.478, 20.605], [3.961, 9.771, 18.516], [9.288, 9.771, 22.559], [4.746, 2.586, 15.824], [2.586, 8.33, 18.506], [4.149, 7.698, 16.071], [9.289, 2.079, 22.611], [5.798, 0.386, 18.956], [4.041, 8.477, 22.189], [7.539, 1.754, 20.797], [5.928, 1.498, 17.195], [5.789, 5.89, 21.09], [9.45, 6.724, 16.236], [5.681, 3.019, 18.525], [5.839, 5.613, 18.979], [0.193, 0.146, 16.713], [2.29, 7.33, 22.614], [9.657, 8.286, 18.556], [5.789, 0.641, 21.087], [9.29, 7.33, 22.613], [7.479, 0.146, 17.008], [4.111, 5.406, 17.021], [4.038, 4.476, 20.606], [0.737, 9.578, 18.28], [7.539, 9.728, 20.602], [2.538, 6.802, 17.17], [4.038, 9.727, 20.604], [0.241, 2.853, 16.849], [2.287, 9.772, 22.562], [2.289, 0.642, 21.088], [0.54, 7.005, 20.799], [9.29, 0.642, 21.086], [5.79, 2.081, 22.612], [5.789, 4.522, 22.564], [6.686, 1.978, 13.921], [9.28, 5.651, 18.727], [7.54, 3.226, 22.188], [4.04, 1.754, 20.799], [2.742, 4.081, 13.951], [4.04, 7.003, 20.802], [7.538, 4.477, 20.605], [2.287, 4.521, 22.565], [7.443, 4.147, 18.393], [9.29, 5.891, 21.089], [7.5, 9.408, 18.556], [0.102, 4.519, 12.314], [10.206, 4.376, 14.726], [1.385, 3.772, 15.401], [3.962, 4.204, 18.603], [9.289, 4.52, 22.561], [2.249, 0.326, 18.966], [9.249, 1.52, 17.166], [5.79, 9.772, 22.561], [0.6, 4.066, 18.466], [0.282, 7.357, 14.919], [4.04, 3.226, 22.189], [7.919, 8.125, 13.652], [6.544, 3.884, 14.859], [5.424, 10.376, 12.815], [7.501, 2.706, 16.698], [2.071, 6.506, 14.502], [4.599, 5.903, 14.097], [2.356, 3.118, 18.472], [0.517, 0.434, 14.361], [6.978, 5.126, 16.688], [1.249, 5.22, 16.817]]}, "structure_after_r2SCAN": {"cell_angstrom": [10.5, 10.5, 28.0], "elements": "O O O O O Si O Si O O O O Si O Si O Si O Si O O O O Si O Si Si Si O Si O O O Si O Si Si O Si Si O O Si O O Si O Si O O O O O O O Si Si O O O O Si O O O O O O Si O O Si O O O O Hf O Hf Hf Hf Hf O O O O O O O Hf O O O O O O Hf O Hf Hf O O O O O O Hf O O O O Hf O Hf O O O Hf O Hf O O O O Hf O O O O O Hf Hf Hf O O Hf Hf O O Hf O Hf Hf Hf Tm Tm Tm O O O O Tm O O", "tags": "1110100010101001100111111110100100011111110100100011001110100000010000101121112222212122212111212212111121221121212122222211221222121111121121121111111111", "positions_angstrom": [[5.274, 0.702, 10.839], [2.629, 7.431, 9.83], [5.14, 6.978, 10.74], [7.817, 4.798, 8.152], [9.816, 6.727, 13.309], [1.522, 1.25, 6.401], [5.402, 3.393, 7.895], [4.64, 0.647, 6.532], [9.427, 1.381, 14.776], [2.52, 8.545, 5.581], [3.884, 4.881, 9.874], [1.077, 5.396, 6.882], [4.91, 10.394, 9.527], [9.558, 6.74, 8.113], [8.636, 4.002, 6.996], [9.696, 0.996, 9.75], [5.137, 7.596, 14.454], [3.071, 0.876, 6.287], [10.462, 2.067, 8.755], [4.725, 8.642, 13.377], [6.697, 7.461, 14.962], [7.562, 6.884, 9.739], [4.437, 0.556, 16.625], [9.411, 7.131, 17.631], [1.421, 8.31, 16.436], [3.33, 5.656, 13.499], [8.123, 0.989, 13.869], [1.106, 8.886, 6.299], [3.032, 6.086, 11.998], [4.436, 5.568, 5.9], [0.708, 10.421, 5.838], [9.105, 2.844, 11.39], [4.964, 9.688, 5.899], [10.241, 6.297, 6.694], [1.336, 2.779, 5.796], [9.703, 5.096, 13.322], [3.666, 6.381, 10.529], [0.459, 1.058, 12.257], [3.953, 1.546, 15.3], [9.629, 1.297, 11.388], [2.377, 1.949, 15.29], [9.483, 5.172, 10.218], [2.011, 4.146, 6.428], [5.93, 9.09, 9.472], [1.316, 8.785, 7.925], [4.153, 4.334, 8.38], [0.653, 3.127, 9.839], [5.995, 3.208, 6.371], [0.04, 7.7, 5.916], [4.352, 5.691, 7.521], [7.049, 8.477, 11.803], [10.381, 9.128, 14.086], [7.597, 3.036, 6.265], [9.241, 5.176, 6.026], [3.278, 10.007, 9.652], [10.204, 3.913, 10.876], [6.457, 7.866, 10.408], [9.753, 3.099, 7.737], [7.89, 7.674, 17.63], [5.626, 4.54, 5.506], [3.855, 8.33, 7.82], [4.02, 8.399, 6.19], [4.667, 7.1, 5.454], [5.421, 1.825, 5.767], [1.115, 1.322, 7.946], [8.451, 0.566, 12.279], [2.792, 3.655, 7.781], [5.012, 0.698, 8.117], [2.661, 8.774, 8.842], [3.067, 4.83, 5.386], [4.211, 0.805, 13.946], [8.626, 5.834, 9.082], [7.381, 10.089, 14.242], [9.472, 3.216, 18.586], [2.606, 2.233, 22.48], [2.677, 5.844, 18.864], [6.087, 6.889, 17.035], [5.837, 8.618, 18.193], [7.856, 8.631, 22.053], [2.604, 6.045, 20.958], [0.855, 8.632, 22.056], [0.856, 3.38, 22.055], [7.856, 7.158, 20.665], [9.574, 0.463, 18.787], [0.855, 9.882, 20.471], [8.152, 4.754, 13.388], [0.856, 1.909, 20.666], [6.106, 7.486, 22.479], [0.856, 4.632, 20.473], [4.272, 9.918, 18.386], [9.603, 9.925, 22.427], [5.0, 2.767, 15.746], [2.894, 8.486, 18.348], [4.437, 7.826, 15.959], [9.604, 2.233, 22.479], [6.11, 0.54, 18.825], [4.356, 8.631, 22.057], [7.854, 1.908, 20.665], [6.234, 1.654, 17.066], [6.105, 6.044, 20.957], [9.703, 6.886, 16.093], [5.985, 3.166, 18.407], [6.144, 5.767, 18.848], [0.507, 0.286, 16.594], [2.605, 7.484, 22.482], [9.961, 8.435, 18.428], [6.104, 0.795, 20.955], [9.605, 7.484, 22.481], [7.784, 0.299, 16.893], [4.41, 5.54, 16.888], [4.353, 4.63, 20.474], [1.056, 9.712, 18.142], [7.855, 9.882, 20.47], [2.823, 6.93, 17.032], [4.353, 9.881, 20.472], [0.527, 2.991, 16.734], [2.603, 9.926, 22.43], [2.604, 0.796, 20.956], [0.856, 7.159, 20.666], [9.605, 0.796, 20.954], [6.105, 2.235, 22.48], [6.104, 4.676, 22.432], [6.968, 2.095, 13.936], [9.577, 5.809, 18.591], [7.855, 3.38, 22.056], [4.355, 1.908, 20.667], [3.042, 4.134, 13.877], [4.355, 7.157, 20.669], [7.853, 4.632, 20.472], [2.602, 4.675, 22.432], [7.747, 4.294, 18.261], [9.605, 6.045, 20.957], [7.806, 9.563, 18.428], [0.294, 4.559, 12.218], [10.468, 4.564, 14.646], [1.646, 3.933, 15.318], [4.266, 4.342, 18.47], [9.605, 4.674, 22.429], [2.559, 0.469, 18.842], [9.546, 1.652, 17.051], [6.106, 9.926, 22.429], [0.887, 4.186, 18.363], [0.563, 7.457, 14.8], [4.355, 3.38, 22.057], [8.211, 8.265, 13.52], [6.752, 4.064, 14.746], [5.663, 10.442, 12.722], [7.804, 2.867, 16.601], [2.368, 6.527, 14.537], [4.872, 6.006, 13.976], [2.654, 3.265, 18.368], [0.831, 0.525, 14.257], [7.271, 5.284, 16.562], [1.501, 5.355, 16.751]]}, "notes_on_the_results": {"known_limit": "Where our DFT code holds a lanthanide's 4f shell in the core, it uses pslibrary's PAW files with an added f projector. That projector was set by agreement with VASP, so a repeat in VASP isn't wholly independent. "}, "run_times": ["melt and quench of 2 cells with the learned potential PET-MAD, 64 runs (154 atoms): 1,906 to 5,126 s each on 4 vCPUs (AMD EPYC, Intel Xeon).", "r²SCAN relaxation in our DFT code, 128 runs (154 atoms): 114 to 823 s each on 16 vCPUs (AMD EPYC, Intel Xeon).", "HSE06 single point in our DFT code, 4 runs (154 atoms): 477 to 564 s each on 16 vCPUs (AMD EPYC)."]}